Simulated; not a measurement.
{"formula": "CsRbTeF6", "space_group": "P3", "property": "band gap under pressure", "method": {"name": "r²SCAN, from cells of slightly less and more volume with the shape and atoms relaxed, at 0 K", "program": "dft", "known_error": "In our tests of r²SCAN on nine mostly stiff crystals without moments, the gap's dE/d ln V was on average 1.0 eV from the measured one and its dE/dP 7 meV per GPa, though a soft crystal's error per GPa can be many times that."}, "notes": ["The slopes leave out spin–orbit coupling, which can change them.", "The remaining notes are on the crystal's structure and ground state.", "The gap of a halide in r²SCAN is typically 25 to 35% too narrow, by our tests.", "With spin–orbit coupling a gap in r²SCAN is usually too narrow, so it needn't be nearer the real one than the gap without."], "caution": "Some of these results are doubtful; see the notes after them.", "values": {"gap_slope_with_pressure_meV_per_GPa": -15.6, "gap_slope_with_log_volume_eV": 0.4, "least_direct_gap_slope_with_log_volume_eV": 0.46, "hydrostatic_bulk_modulus_GPa": 25.5}, "structure": {"cell": {"a": 6.656, "c": 4.407}, "sites": [["Cs", "1a", 0, 0, 0], ["Rb", "1b", "1/3", "2/3", 0.3912], ["Te", "1c", "2/3", "1/3", 0.7619], ["F", "3d", 0.022, 0.4527, 0.8887], ["F", "3d", 0.4108, 0.2462, 0.4705]], "relaxed_in": "r²SCAN", "starting_structure": "a calculated one from the Alexandria database"}, "ground_state": {"method": "r²SCAN", "program": "dft", "energy_above_hull_meV_per_atom": 3, "band_gap_eV": 5.26, "band_gap_with_spin_orbit_eV": 5.08, "magnetic_order": "none"}, "notes_on_the_results": {"notes": ["With 2% less and more volume (steps of 0.02 in ln V), and the shape and atoms relaxed, the pressure changes by +0.55 and −0.47 GPa, which is a bulk modulus of 25.5 GPa. Each 1% of volume changes a by 0.29% and c by 0.42%.", "The r²SCAN gap changes by −8 meV when squeezed and by +8 meV when stretched, so dE/d ln V is 0.40 eV and dE/dP is −15.6 meV per GPa.", "The least direct gap changes by −9 meV when squeezed and by +9 meV when stretched, so its dE/d ln V is 0.46 eV and its dE/dP is −17.9 meV per GPa.", "A slope of under 1 eV in the volume is within the method's error, so even its sign is unsure."]}, "run_times": {"this_property": ["r²SCAN relaxation in a fixed cell, 5 runs (9 atoms, 243 k-points): from 11 s (2 steps) to 28 s (7 steps) on 16 vCPUs (Intel Xeon), summing to 97 s.", "r²SCAN single point with band energies, 3 runs (9 atoms, bands at 34 k-points): from 12 s (72 k-points) to 12 s (48 k-points) on 4 vCPUs (Intel Xeon), summing to 36 s.", "Together these used 28 vCPU-minutes."]}}